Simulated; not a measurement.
{"formula": "Ba3InO", "space_group": "Pm-3m", "property": "magnetic moments under pressure", "method": {"name": "r²SCAN+rVV10, from cells of slightly less and more volume with the shape and atoms relaxed, at 0 K", "program": "dft", "known_error": "In our tests of r²SCAN on three strongly magnetic metals, the net moment's fall with pressure was within 12% of the measured one in two of them, but three times too small in YFe₂, and in 29 crystals whose d ln m/d ln V was 1 or more, another meta-GGA found no magnetic order in half, and typically differed by a factor of two in the rest."}, "caution": "Some of these results are doubtful; see the notes after them.", "structure": {"cell": {"a": 5.475}, "sites": [["Ba", "3c", 0, 0.5, 0.5], ["In", "1a", 0, 0, 0], ["O", "1b", 0.5, 0.5, 0.5]], "relaxed_in": "r²SCAN+rVV10", "starting_structure": "a calculated one, made by putting other elements into a structure from the Materials Project or the Crystallography Open Database and relaxing it with the learned potential PET-OMat"}, "values": {"log_moment_slope_with_log_volume": null, "hydrostatic_bulk_modulus_GPa": 36.2}, "ground_state": {"method": "r²SCAN+rVV10", "program": "dft", "energy_above_hull_meV_per_atom": 0, "magnetic_order": "ferromagnetic"}, "notes_on_the_results": {"notes": ["With 2% less and more volume (steps of 0.02 in ln V), and the shape and atoms relaxed, in the same magnetic order, the pressure changes by +0.76 and −0.69 GPa, which is a bulk modulus of 36.2 GPa.", "The integral of the spin density's size, which is 0.15 μB per atom, changes by −3.09% when squeezed and by +5.80% when stretched. Those make no single slope, as where the spin state changes. The squeezed side alone gives a d ln m/d ln V of 1.54 and the stretched side 2.90, and neither counts as a result.", "The remaining notes are on the crystal's structure and ground state.", "DFT often gives a metal weak moments that the real one lacks, so this one's may not be real."]}, "run_times": {"this_property": ["r²SCAN+rVV10 relaxation in a fixed cell, 3 runs (5 atoms, 9×9×9 k-mesh, spin-polarised, 1 step): 8 to 11 s each on 16 vCPUs (AMD EPYC), summing to 27 s."]}}